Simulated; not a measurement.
{"formula": "CoS", "space_group": "P6_3/mmc", "property": "vacancy", "of": {"defect": "Co vacancy", "charge": 0}, "method": {"name": "r²SCAN supercell, relaxed in a fixed cell", "program": "dft", "known_error": "In 25 pure metals the vacancy's energy was 0.3 eV from the measured one on average and up to 1.1 eV off; no alloy or metallic compound was checked, and of magnetic compounds only two oxides, whose O vacancies were 0.3 and 0.9 eV too high."}, "notes": ["The remaining notes are on the crystal's structure and ground state.", "A real form can lie above another if it is made at high pressure or temperature. DFT can also misrank two forms, as r²SCAN puts rutile above anatase, and hcp Co above bcc.", "A non-collinear magnetic order, of which none was calculated, may be lower.", "Without a U, r²SCAN can turn an insulating sulfide or selenide with moments into a metal, as r²SCAN did GaV₄S₈ in our tests, though most such metals had no gap in HSE06 either.", "r²SCAN can give a metal moments that are too large, or that the real one lacks, and can choose the wrong order."], "caution": "The crystal's structure or ground state is in some doubt; see the notes after the results.", "values": {"formation_energy_with_its_atom_put_in_its_element_eV": null, "element_as": null, "change_of_net_moment_muB": null}, "structure": {"cell": {"a": 3.419, "c": 5.168}, "sites": [["Co", "2a", 0, 0, 0], ["S", "2c", "1/3", "2/3", 0.25]], "relaxed_in": "r²SCAN", "starting_structure": "a calculated one from the Materials Project"}, "ground_state": {"method": "r²SCAN", "program": "dft", "energy_above_hull_meV_per_atom": 139, "magnetic_order": "antiferromagnetic"}, "notes_on_the_results": {"notes": ["Its energy isn't settled. It changes the moments of atoms over 5.2 Å away by up to 0.4 μB, so the supercell has left the crystal's magnetic state. In a supercell of 64 atoms that repeats every 10.3 Å, the calculation gave −0.21 eV for the vacancy, against ferromagnetic fcc Co (space group Fm-3m, lower in r²SCAN than its usual form). The vacancy is set against the supercell relaxed without it, which lies 0.04 eV under the undistorted crystal. The cell's net moment changed by 2.19 μB. A lone vacancy's energy in this crystal may be very different, so nothing here counts as a value. A learned potential (PET-OMat) finds the crystal itself ready to distort, as DFT does, so DFT started from the undistorted crystal. Other minima weren't looked for, and one may be lower.", "The remaining notes are on the crystal's structure and ground state.", "The crystal lies 139 meV per atom above another structure of this formula, one from our own calculations in space group F-43m.", "In its magnetic order, a distortion strains the crystal by up to 0.2% and shifts atoms by up to 0.02 Å, which is averaged out in the structure that is given."]}, "run_times": {"this_property": ["The learned potential PET-OMat, relaxations of a supercell with a vacancy (63 atoms, 1 defect position): 2.1 min on 16 vCPUs (AMD EPYC).", "r²SCAN relaxation in a fixed cell, 2 runs (3×3×3 k-mesh, spin-polarised): 89 s (64 atoms, 6 steps) and 2.3 min (63 atoms, 8 steps) on 16 vCPUs (Intel Xeon).", "r²SCAN single point, 3 runs (spin-polarised): from 20 s (8 atoms, 1,536 k-points) to 5.6 min (63 atoms, 192 k-points) on 16 vCPUs (Intel Xeon), summing to 11 min.", "r²SCAN single point (8 atoms, 216 k-points, spin-polarised): 14 s on 4 vCPUs (Intel Xeon).", "Together these used 4.6 vCPU-hours.", "Its runs, timed or not, include those on the perfect crystal, but not any shared ones behind its element's energy."]}}